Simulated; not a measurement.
{"formula": "NiSe", "space_group": "P6_3/mmc", "property": "vacancy", "of": {"defect": "Ni vacancy", "charge": 0}, "method": {"name": "r²SCAN supercell, relaxed in a fixed cell", "program": "dft", "known_error": "In 25 pure metals the vacancy's energy was 0.3 eV from the measured one on average and up to 1.1 eV off, and five vacancies other than O's in compounds with a gap were 0.2 to 1.1 eV too low; no alloy or metallic compound was checked, and of magnetic compounds only two oxides, whose O vacancies were 0.3 and 0.9 eV too high."}, "notes": ["It is in an antiferromagnetic supercell of 72 atoms that repeats every 11.0 Å.", "In the compound the chemical potential of Ni is at most its element's, and wherever it is lower, the vacancy costs less by as much.", "This functional tends to spread holes that may really be localised, with a distortion and a deep level, and no starting structure was made to localise a single one.", "Only the neutral defect was calculated, though in a crystal with a gap a charged one may cost less.", "The remaining notes are on the crystal's structure and ground state.", "r²SCAN's large moments can open a gap in a chalcogenide or pnictide of Fe, Co or Ni that is really a metal, as FeSe is, though a real gap may also be over twice as wide.", "r²SCAN can choose the wrong magnetic order, or give one to a crystal that really has none."], "values": {"formation_energy_with_its_atom_put_in_its_element_eV": 0.46, "the_same_with_no_atom_moved_eV": 0.65, "element_as": "ferromagnetic fcc Ni (space group Fm-3m)", "change_of_net_moment_muB": 1.9}, "structure": {"cell": {"a": 3.681, "c": 5.502}, "sites": [["Ni", "2a", 0, 0, 0], ["Se", "2c", "1/3", "2/3", 0.25]], "relaxed_in": "r²SCAN", "starting_structure": "a measured one from the Crystallography Open Database"}, "ground_state": {"method": "r²SCAN", "program": "dft", "energy_above_hull_meV_per_atom": 0, "magnetic_order": "antiferromagnetic"}, "notes_on_the_results": {"notes": ["Relaxing moves the nearest atoms: 6 Se by 0.04 Å outwards; 2 Ni by 0.12 Å inwards.", "The crystal's gap in r²SCAN is 0.21 eV, and the vacancy leaves 2.0 holes in the valence band or near it. Electrons or holes crowd the band of so small a cell, and an estimate of that, 0.09 eV, has been taken off the energy.", "A learned potential (PET-OMat) gave DFT its first guess, and found no other low minimum by pushing the atoms around this vacancy. Two further starting structures for DFT had a new bond between two of the vacancy's anions. Those gave no clearly lower form."]}, "run_times": {"this_property": ["The learned potential PET-OMat, relaxations of a supercell with a vacancy (71 atoms, 1 defect position): 35 s on 16 vCPUs (AMD EPYC).", "r²SCAN relaxation in a fixed cell, 4 runs (2×2×2 k-mesh, spin-polarised): from 37 s (71 atoms, 4 steps) to 93 s (71 atoms, 6 steps) on 16 vCPUs (AMD EPYC), summing to 4.5 min.", "r²SCAN single point, 5 runs (71 atoms, spin-polarised): from 35 s (2×2×2 k-mesh) to 2.4 min (50 k-points) on 16 vCPUs, summing to 5.7 min.", "r²SCAN single point, 2 runs (4 atoms, spin-polarised): 6 s (144 k-points) and 10 s (900 k-points) on 4 vCPUs (AMD EPYC).", "Together these used 2.9 vCPU-hours.", "Its runs, timed or not, include those on the perfect crystal, but not any shared ones behind its element's energy."]}}